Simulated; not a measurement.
{"formula": "LaNpCl6", "space_group": "P-6", "property": "magnetic ordering temperature, exchange couplings and magnons", "method": {"name": "r²SCAN+U (U = 1 eV on Np) fit to collinear orders' energies, with a classical Monte Carlo", "program": "The DFT code and UppASD 6.0.2", "known_error": "Our tests had too few crystals with such spins to give its error."}, "notes": ["These values belong to the calculated collinear order, which may well not be the real one, and another order would have others.", "The couplings are from the energies of collinear orders, with the relaxed crystal held. 14 runs were made, in cells of up to 32 atoms. The k-meshes have 12 to 27 points. The order's distortion, which is averaged out of the structure, is left out of these runs too. It lowers the calculated order, so the model can understate that order's stability and its ordering temperature.", "The Curie–Weiss temperature is much rougher than an ordering temperature, and can have the wrong sign where couplings compete.", "With the same couplings, quantum spins S would have mean-field and Curie–Weiss temperatures (S + 1)/S times as large as these classical ones.", "With a U the couplings and magnons may still be too strong. Classical spins order too low, which can hide that in the temperature.", "The remaining notes are on the crystal's structure and ground state.", "The ground state's moments on neptunium are the spins alone, without the orbital moments that spin–orbit coupling brings. The real moments on neptunium, and their order, may be quite different, or they may vanish.", "With spin–orbit coupling a gap in r²SCAN+U is usually too narrow, so it needn't be nearer the real one than the gap without.", "r²SCAN+U can choose the wrong magnetic order, or give one to a crystal that really has none."], "caution": "Some of these results are doubtful; see the notes after them.", "structure": {"cell": {"a": 7.511, "c": 4.343}, "sites": [["La", "1a", 0, 0, 0], ["Np", "1d", "1/3", "2/3", 0.5], ["Cl", "3j", 0.0575, 0.4219, 0], ["Cl", "3k", 0.2785, 0.2505, 0.5]], "relaxed_in": "r²SCAN+U (U = 1 eV on Np)", "starting_structure": "a calculated one from the Open Quantum Materials Database"}, "values": {"curie_temperature_K": null}, "ground_state": {"method": "r²SCAN+U", "program": "dft", "energy_above_hull_meV_per_atom": 1, "magnetic_order": "ferromagnetic", "kind_of_order_is_decided_in_this_method": false}, "notes_on_the_results": {"notes": ["Because of the f moments of Np, none of the figures below is given as a value.", "They are fitted to E = −Σ J e·e over pairs of unit vectors, so a positive J favours parallel spins. There are 4 couplings, out to 8.7 Å, which take in those of longer bonds. Of the couplings, 3 are too small to tell from none, and taken as none. The fit misses the energies by 0.01 meV per spin, where those energies span 0.19 meV per spin. The spins are Np 4.0 μB, by the orders' net moments. Spin–orbit coupling is left out, and the functional describes the f moments of Np badly, so what follows may be far from the truth. One of the orders lies 0.18 meV per spin below the calculated order.", "The chief couplings in meV, each with the first atom's number of such neighbours: Np–Np −0.09 (2 at 4.34 Å).", "All of one atom's couplings add up to: Np −0.18 meV.", "Cooled in UppASD, the model ends in a spiral or canted state, 0.18 meV per spin below this order. In that state the Np–Np pairs at 4.34 Å that are parallel in this order have a mean cosine of −1.00.", "In a classical Monte Carlo (UppASD) it is disordered even at a twenty-fifth of the 0.71 K of mean field, so no ordering temperature or magnons are given. Its couplings of over a twentieth of the strongest join the spins only into chains. The Curie–Weiss temperature is −0.71 K for these classical spins.", "The remaining notes are on the crystal's structure and ground state.", "The magnetic order is undecided, since the lowest states are too close to rank with confidence.", "The gap depends on the order: in r²SCAN+U and on the same k-points, another state, with opposed spins and no net moment, has a gap that is 0.13 eV wider.", "An order of the f orbitals shifts atoms by up to 0.02 Å, which is averaged out in the structure that is given."]}, "run_times": {"this_property": ["r²SCAN+U single point, 6 runs (16 atoms, spin-polarised): from 67 s (3×3×3 k-mesh) to 2.9 min (24 k-points) on 4 vCPUs (Intel Xeon), summing to 12 min.", "r²SCAN+U single point, 8 runs (32 atoms, spin-polarised): from 42 s (12 k-points) to 2.2 min (15 k-points) on 16 vCPUs, summing to 11 min.", "UppASD, classical Heisenberg Monte Carlo temperature scan with the model's ground state (1 spin and 1 coupling per cell, supercells of some thousands of spins): 17 s on 16 vCPUs (AMD EPYC).", "Together these used 3.9 vCPU-hours."]}}